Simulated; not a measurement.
{"material": "amorphous SiO₂/largely crystalline HfO₂ with an oxide layer of 50% Dy and 50% Y", "family": "dipole layers between amorphous silica and largely crystalline hafnia", "design": {"dopant": "Dy", "codopant": "Y", "share": 50}, "added_cations_1e14_per_cm2": {"Dy": 3.63, "Y": 3.63}, "method": "Learned potentials made this structure. NEP89 quenched the two films, and PET-MAD relaxed them, and then, with every mass set to 25 u, melted the middle of the stack at 5000 K, held it at 3200 K for 4.5 ps, cooled it to 1400 K in 9 ps and then to 100 K, and relaxed it. r²SCAN in our DFT code at 500 eV (PAW, Γ point, dipole correction) then relaxed it for up to 12 steps, towards 0.12 eV/Å. Atoms tagged 0 stayed where the potentials put them, and those tagged 2 moved as one body. The undoped stacks' and crystalline oxides' values were calculated beforehand in our DFT code, with the same PAW files. A threshold shift is the vacuum step of a blank, which is the same stack with a layer of HfO₂, less this stack's. The learned potential is poor for open 4f shells, so it melted Y in place of Dy, and only the DFT relaxation tells the two apart. There Dy is trivalent, with its 4f electrons held in the core, so their levels are left out of the gap.", "check_against_measurements": "This method missed its check: for six elements, differences between mean shifts were 0.32 V off, where 0.25 was allowed and predicting no change gives 0.44. That supports a large change's direction, and not its size. The other quantities are unchecked. Measured with Dy alone, in other stacks: about −0.25 V from a 1 nm cap, of which an unknown share reached the interface (Van Elshocht et al., Journal of Vacuum Science and Technology B 27, 209, 2009). Measured with Y alone, in other stacks: −0.14 V for 0.1 nm of its oxide, and −0.22 V for 0.7 nm (Zheng et al., IEEE Transactions on Electron Devices, 2022).", "limits": "There is no silicon channel, gate metal or fixed charge, and the layer was put at the interface by hand. The potentials have no explicit long-range electrostatics. PET-MAD's energies favour large dipoles more than r²SCAN's do, so it probably exaggerates differences between layers. The slab's free faces can set its gap. The melt's height is fixed by an assumed volume for each oxide, which the added thickness mostly repeats.", "note": "This is one small glass. Its step scatters from glass to glass by 0.6 to 1.2 V, depending on the layer, so only the mean of many is a prediction. A state's shares are as our DFT code divides it among the atoms, and another division would give other shares.", "caution": "Some of these results are doubtful; see the notes after them.", "zero_of_the_shifts": "The blank only adds HfO₂ to HfO₂, which should shift nothing, yet its vacuum step lies 0.26 ± 0.05 V from that of the stack with no layer, for an unknown cause. So the zero of these shifts is unsure by about that much, and those from the blank were mostly more negative than the measured ones.", "threshold_shift_of_all_cells_V": {"mean": -0.301, "standard_error": 0.07, "cells": 128, "mean_from_the_stack_with_no_layer": -0.036}, "r2SCAN": {"vacuum_step_hafnia_less_silica_eV": -1.335, "slab_gap_eV": 3.877, "highest_filled_state_shares": {"O": 0.95, "Si": 0.03, "Hf": 0.0, "Y": 0.0, "Dy": 0.02}, "lowest_empty_state_shares": {"O": 0.39, "Si": 0.0, "Hf": 0.61, "Y": 0.0, "Dy": 0.0}, "threshold_shift_V": -0.253, "largest_force_left_eV_per_angstrom": 0.093, "dopants": {"Dy": {"effective_coordination_number": 5.24, "oxygen_bond_angstrom": 2.263, "share_of_its_oxygens_on_Si": 0.43, "share_of_its_oxygens_on_Hf": 0.62}, "Y": {"effective_coordination_number": 5.52, "oxygen_bond_angstrom": 2.263, "share_of_its_oxygens_on_Si": 0.24, "share_of_its_oxygens_on_Hf": 0.71}}, "Si_O_Si_bridges": 41, "oxygens_on_one_Si": 13, "O_O_bonds": 0}, "structure_from_the_learned_potentials": {"cell_angstrom": [10.5, 10.5, 29.0], "elements": "O Si O O Si O O O O O O O Si Si O O Si Si O O Si O O O O O O Si Si O Si Si O Si Si Si O Si O O O Si Si O O O O O Si Si O O Si Si O O O O O O Si O O O O Si O O O O Si O O O O Hf O O Hf O O O O O O O Hf O O O O O O Hf O O O O Hf O O O Hf Hf O O Hf Hf O O O O O O O O Hf O Hf O Hf Hf O Hf O Hf O Hf O Hf Hf O Hf O O Hf O Hf Hf O O Hf O Hf Y O O O Dy Y Dy O O Y O Dy O Dy Y O O O O O", "tags": "11101010001001110000010010011111101100010101111100010010000101001011001012222211221111222121212211221211112221111112122212222121211121212221121111111111111111111111", "positions_angstrom": [[2.621, 5.518, 10.031], [2.794, 6.675, 11.202], [8.885, 3.122, 11.57], [10.174, 3.996, 5.18], [5.614, 1.664, 11.747], [6.128, 1.006, 5.658], [5.573, 1.614, 10.115], [4.032, 7.667, 8.281], [0.287, 7.834, 7.496], [8.171, 8.088, 7.846], [4.848, 0.493, 12.516], [9.475, 1.37, 5.571], [5.433, 10.312, 6.552], [3.794, 5.473, 8.959], [9.764, 8.785, 9.893], [9.636, 0.558, 11.431], [9.619, 8.668, 8.246], [2.504, 10.096, 6.814], [2.319, 4.42, 5.559], [2.261, 8.677, 6.012], [0.765, 8.012, 5.952], [6.94, 6.994, 9.964], [1.303, 0.606, 6.441], [10.314, 9.224, 5.341], [5.666, 6.08, 17.316], [5.412, 8.695, 6.235], [7.575, 3.194, 5.482], [1.578, 4.821, 13.334], [4.838, 9.378, 12.066], [6.534, 5.669, 12.132], [4.143, 5.826, 16.644], [8.489, 1.594, 11.112], [10.3, 4.207, 9.742], [4.936, 7.294, 6.977], [5.767, 6.172, 10.824], [9.975, 4.368, 11.315], [6.409, 2.52, 7.784], [6.594, 1.3, 8.846], [6.242, 6.45, 7.424], [5.216, 5.139, 9.661], [8.523, 5.543, 8.404], [10.449, 9.68, 11.138], [10.264, 0.127, 6.225], [8.048, 1.34, 9.566], [0.786, 4.007, 12.151], [4.405, 6.917, 11.265], [10.139, 8.821, 12.506], [3.347, 5.747, 18.119], [9.132, 2.937, 5.889], [0.816, 5.0, 5.812], [6.099, 10.469, 8.035], [2.089, 7.915, 10.463], [6.217, 2.586, 6.159], [9.75, 4.507, 8.278], [2.169, 6.177, 12.578], [9.269, 3.171, 7.493], [0.504, 5.069, 7.41], [4.152, 6.164, 6.101], [0.719, 6.55, 5.248], [4.1, 9.572, 10.581], [3.755, 4.588, 6.331], [6.351, 8.79, 12.051], [2.544, 9.824, 8.406], [3.454, 4.271, 7.895], [1.415, 10.23, 10.73], [7.463, 6.754, 8.417], [2.731, 3.812, 13.807], [5.184, 3.026, 12.511], [3.888, 0.28, 6.411], [4.923, 3.544, 5.833], [2.622, 9.388, 9.98], [9.679, 10.195, 7.688], [3.154, 10.007, 17.608], [2.769, 2.445, 21.8], [0.044, 2.437, 21.994], [4.173, 7.686, 22.29], [2.802, 0.688, 23.751], [8.053, 0.689, 23.751], [0.005, 3.321, 18.66], [8.576, 7.61, 14.482], [0.037, 5.933, 21.999], [8.047, 4.188, 23.766], [1.719, 2.097, 18.443], [3.963, 7.393, 20.157], [0.158, 7.78, 16.271], [4.404, 4.376, 15.949], [9.42, 4.184, 22.29], [2.797, 4.185, 23.76], [0.363, 0.682, 23.81], [0.234, 6.043, 18.746], [2.761, 5.931, 21.803], [4.143, 4.401, 20.243], [8.011, 5.931, 21.804], [8.514, 5.885, 19.344], [8.02, 2.447, 21.804], [0.044, 9.432, 21.991], [1.566, 4.108, 19.807], [6.76, 7.127, 19.766], [1.511, 2.436, 23.382], [8.05, 7.684, 23.755], [1.629, 8.106, 19.286], [5.609, 7.691, 23.82], [7.104, 9.202, 19.822], [3.345, 9.321, 19.463], [6.795, 4.47, 19.258], [5.64, 9.55, 15.931], [4.173, 4.188, 22.29], [6.762, 2.439, 23.387], [5.29, 9.436, 21.998], [8.534, 6.984, 17.597], [9.361, 1.712, 19.279], [8.024, 9.544, 18.104], [9.223, 7.81, 20.084], [4.68, 2.566, 18.284], [0.151, 10.121, 17.832], [0.359, 7.685, 23.815], [4.288, 2.86, 14.536], [5.613, 0.688, 23.812], [9.425, 7.682, 22.287], [5.606, 4.188, 23.819], [9.036, 0.756, 17.295], [4.179, 0.689, 22.286], [2.798, 7.684, 23.757], [6.757, 5.937, 23.39], [5.294, 2.44, 21.997], [5.263, 5.883, 19.354], [5.287, 5.939, 22.004], [10.322, 8.177, 18.282], [2.768, 9.435, 21.802], [2.074, 6.05, 19.688], [10.255, 8.958, 14.683], [9.243, 4.108, 20.203], [1.51, 9.432, 23.382], [8.896, 10.106, 15.581], [8.02, 9.435, 21.803], [3.221, 2.622, 19.594], [0.356, 4.183, 23.816], [9.43, 0.684, 22.285], [6.76, 9.436, 23.384], [3.732, 0.696, 20.186], [1.456, 9.914, 14.962], [1.506, 5.932, 23.386], [6.824, 0.715, 20.09], [7.531, 2.481, 19.678], [9.62, 5.75, 15.916], [7.82, 4.894, 15.06], [3.693, 1.326, 15.614], [3.621, 7.014, 15.77], [6.729, 3.96, 16.708], [5.23, 0.62, 17.442], [7.348, 8.366, 16.214], [3.857, 8.726, 13.14], [10.3, 2.195, 16.774], [7.264, 3.883, 13.252], [5.318, 9.317, 18.924], [3.597, 9.063, 15.172], [0.618, 5.25, 14.527], [8.116, 7.501, 12.3], [1.696, 0.897, 16.624], [6.258, 2.77, 14.928], [7.222, 1.497, 12.127], [7.296, 1.897, 17.628], [8.972, 4.378, 17.686], [9.224, 5.662, 11.838]]}, "structure_after_r2SCAN": {"cell_angstrom": [10.5, 10.5, 29.0], "elements": "O Si O O Si O O O O O O O Si Si O O Si Si O O Si O O O O O O Si Si O Si Si O Si Si Si O Si O O O Si Si O O O O O Si Si O O Si Si O O O O O O Si O O O O Si O O O O Si O O O O Hf O O Hf O O O O O O O Hf O O O O O O Hf O O O O Hf O O O Hf Hf O O Hf Hf O O O O O O O O Hf O Hf O Hf Hf O Hf O Hf O Hf O Hf Hf O Hf O O Hf O Hf Hf O O Hf O Hf Y O O O Dy Y Dy O O Y O Dy O Dy Y O O O O O", "tags": "11101010001001110000010010011111101100010101111100010010000101001011001012222211221111222121212211221211112221111112122212222121211121212221121111111111111111111111", "positions_angstrom": [[2.593, 5.581, 9.983], [2.772, 6.73, 11.156], [8.892, 3.11, 11.475], [10.174, 3.996, 5.18], [5.644, 1.694, 11.704], [6.128, 1.006, 5.658], [5.577, 1.628, 10.086], [4.032, 7.667, 8.281], [0.287, 7.834, 7.496], [8.171, 8.088, 7.846], [4.859, 0.543, 12.478], [9.475, 1.37, 5.571], [5.433, 10.312, 6.552], [3.783, 5.508, 8.933], [9.776, 8.792, 9.877], [9.65, 0.56, 11.411], [9.619, 8.668, 8.246], [2.504, 10.096, 6.814], [2.319, 4.42, 5.559], [2.261, 8.677, 6.012], [0.765, 8.012, 5.952], [6.93, 7.017, 9.945], [1.303, 0.606, 6.441], [10.314, 9.224, 5.341], [5.719, 6.408, 16.991], [5.412, 8.695, 6.235], [7.575, 3.194, 5.482], [1.577, 4.855, 13.263], [4.843, 9.436, 11.98], [6.511, 5.76, 12.111], [4.2, 6.09, 16.327], [8.496, 1.578, 11.066], [10.344, 4.227, 9.721], [4.936, 7.294, 6.977], [5.738, 6.211, 10.795], [9.971, 4.364, 11.274], [6.409, 2.52, 7.784], [6.594, 1.3, 8.846], [6.242, 6.45, 7.424], [5.194, 5.153, 9.659], [8.523, 5.543, 8.404], [10.492, 9.71, 11.073], [10.264, 0.127, 6.225], [8.061, 1.312, 9.528], [0.749, 3.999, 12.142], [4.381, 6.962, 11.216], [10.201, 8.811, 12.399], [3.408, 5.954, 17.789], [9.132, 2.937, 5.889], [0.816, 5.0, 5.812], [6.099, 10.469, 8.035], [2.081, 7.99, 10.45], [6.217, 2.586, 6.159], [9.75, 4.507, 8.278], [2.102, 6.222, 12.503], [9.269, 3.171, 7.493], [0.504, 5.069, 7.41], [4.152, 6.164, 6.101], [0.719, 6.55, 5.248], [4.139, 9.651, 10.491], [3.755, 4.588, 6.331], [6.352, 8.85, 11.97], [2.544, 9.824, 8.406], [3.454, 4.271, 7.895], [1.439, 10.313, 10.692], [7.463, 6.754, 8.417], [2.763, 3.858, 13.635], [5.249, 3.102, 12.384], [3.888, 0.28, 6.411], [4.923, 3.544, 5.833], [2.641, 9.446, 9.967], [9.679, 10.195, 7.688], [3.136, 10.242, 17.288], [2.85, 2.718, 21.442], [0.124, 2.71, 21.636], [4.254, 7.96, 21.932], [2.882, 0.961, 23.393], [8.134, 0.962, 23.393], [0.049, 3.596, 18.315], [8.576, 7.779, 14.316], [0.118, 6.206, 21.641], [8.128, 4.461, 23.408], [1.787, 2.422, 18.053], [4.025, 7.66, 19.806], [0.254, 7.978, 15.985], [4.516, 4.658, 15.623], [9.501, 4.457, 21.932], [2.878, 4.458, 23.402], [0.444, 0.955, 23.452], [0.292, 6.252, 18.393], [2.842, 6.204, 21.445], [4.191, 4.683, 19.897], [8.092, 6.204, 21.446], [8.561, 6.156, 19.05], [8.101, 2.72, 21.446], [0.125, 9.705, 21.633], [1.612, 4.355, 19.5], [6.811, 7.424, 19.447], [1.592, 2.709, 23.024], [8.131, 7.958, 23.397], [1.687, 8.333, 18.97], [5.69, 7.964, 23.462], [7.099, 9.503, 19.52], [3.375, 9.592, 19.128], [6.837, 4.752, 18.968], [5.608, 9.772, 15.657], [4.254, 4.461, 21.932], [6.843, 2.712, 23.029], [5.371, 9.709, 21.64], [8.587, 7.257, 17.319], [9.423, 1.97, 18.971], [8.003, 9.816, 17.81], [9.322, 8.054, 19.766], [4.751, 2.872, 17.934], [0.175, 10.357, 17.526], [0.44, 7.958, 23.457], [4.371, 3.034, 14.351], [5.694, 0.961, 23.454], [9.506, 7.956, 21.929], [5.687, 4.461, 23.461], [9.05, 0.991, 17.005], [4.26, 0.963, 21.928], [2.879, 7.957, 23.399], [6.838, 6.21, 23.032], [5.375, 2.713, 21.639], [5.319, 6.172, 19.034], [5.368, 6.212, 21.646], [10.408, 8.405, 17.974], [2.849, 9.708, 21.444], [2.134, 6.276, 19.352], [10.262, 9.173, 14.48], [9.308, 4.37, 19.869], [1.591, 9.705, 23.024], [8.867, 10.318, 15.316], [8.101, 9.708, 21.445], [3.276, 2.908, 19.231], [0.437, 4.456, 23.458], [9.511, 0.957, 21.927], [6.841, 9.709, 23.026], [3.772, 0.982, 19.816], [1.426, 10.188, 14.666], [1.587, 6.205, 23.028], [6.842, 1.006, 19.8], [7.589, 2.753, 19.362], [9.612, 5.98, 15.672], [7.828, 5.09, 14.828], [3.737, 1.508, 15.386], [3.606, 7.259, 15.484], [6.746, 4.2, 16.488], [5.263, 0.888, 17.11], [7.314, 8.586, 15.983], [3.783, 8.784, 12.964], [10.29, 2.431, 16.45], [7.336, 3.979, 13.116], [5.336, 9.6, 18.603], [3.562, 9.321, 14.97], [0.691, 5.242, 14.514], [8.126, 7.554, 12.179], [1.69, 1.175, 16.291], [6.331, 2.878, 14.8], [7.24, 1.485, 12.083], [7.34, 2.144, 17.36], [8.967, 4.617, 17.395], [9.173, 5.63, 11.801]]}, "notes_on_the_results": {"known_limit": "Where our DFT code holds a lanthanide's 4f shell in the core, it uses pslibrary's PAW files with an added f projector. That projector was set by agreement with VASP, so a repeat in VASP isn't wholly independent. "}, "run_times": ["melt and quench of 2 cells with the learned potential PET-MAD, 64 runs (164 atoms): 2,441 to 5,552 s each on 4 vCPUs (AMD EPYC, Intel Xeon).", "r²SCAN relaxation in our DFT code, 128 runs (164 atoms): 108 to 2,228 s each on 16 vCPUs (AMD EPYC, Intel Xeon).", "HSE06 single point in our DFT code, 4 runs (164 atoms): 458 to 1,429 s each on 16 vCPUs (AMD EPYC, Intel Xeon)."]}